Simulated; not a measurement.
{"formula": "Li2Ag2ZnF6", "space_group": "C2/m", "property": "spin–orbit splittings at the band edges", "method": {"name": "r²SCAN with spin–orbit coupling", "program": "dft", "known_error": "In our tests on 11 semiconductors with no atom heavier than tellurium, r²SCAN's split-off energies were typically 5% under the measured ones (in Carrier and Wei, arXiv:cond-mat/0403409), while its gaps are usually too narrow, and its spin splittings have had only one test against measurement (Sakano et al., arXiv:1205.3005)."}, "notes": ["The bands, and so the gap, were made self-consistent with spin–orbit coupling, with no atom moved.", "The crystal has an inversion, which with time reversal keeps every level twofold, so no band's spins are split.", "Coordinates of k are in the reciprocal axes of the conventional cell.", "The remaining notes are on the crystal's structure and ground state.", "r²SCAN puts Cu's and Ag's filled d levels too high, so such a compound's gap is typically 1 to 2 eV too narrow, and can close."], "structure": {"cell": {"a": 5.154, "b": 8.856, "c": 6.063, "beta": 107.94}, "sites": [["Li", "4g", 0, 0.3354, 0], ["Ag", "4h", 0, 0.1709, 0.5], ["Zn", "2a", 0, 0, 0], ["F", "4i", 0.2624, 0, 0.8131], ["F", "8j", 0.2285, 0.1698, 0.1877]], "relaxed_in": "r²SCAN", "starting_structure": "a calculated one from the Alexandria database"}, "values": {"r²SCAN_gap_without_the_coupling_eV": 2.32, "r²SCAN_gap_with_the_coupling_eV": 2.27, "valence_top_at": "near k = (0.22, 0.68, −0.23)", "conduction_bottom_at": "Γ", "valence_spin_splitting_meV": 0, "valence_spin_splitting_coefficient_α_eV_Å": 0, "conduction_spin_splitting_meV": 0, "conduction_spin_splitting_coefficient_α_eV_Å": 0}, "ground_state": {"method": "r²SCAN", "program": "dft", "energy_above_hull_meV_per_atom": 30, "magnetic_order": "none"}, "notes_on_the_results": {"notes": ["Without the coupling, neither edge is a threefold level that lies clear of the other bands, so no split-off energy is given."]}, "run_times": {"this_property": ["r²SCAN+SOC single point with band energies (11 atoms, 63 k-points, with a search for the band edges over many further k-points): 20 s on 16 vCPUs (Intel Xeon)."]}}